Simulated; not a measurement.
{"formula": "Ca3Al2Si3O12", "space_group": "Ia-3d", "property": "point defect", "of": {"defect": "Li on Ca's site"}, "method": {"name": "DD-RSH-CAM supercell at one k-point, with the atoms held where r²SCAN left them after a search in PBEsol, and corrected for its size", "program": "VASP 6.6.1, with our DFT code for the band gap and the permittivities, and pydefect 0.10.1 for the correction", "known_error": "Four deep acceptors' levels were 0.4 to 1.2 eV deeper than measured."}, "notes": ["Charges from +1 to −1 were calculated, in a supercell of 80 atoms whose images lie 10.3 Å apart. There, at one mean-value k-point, away from Γ, VASP relaxed ten defect structures with PBEsol, and then, with r²SCAN, the best at each charge that the defect held. A relaxation stops, often at its first step in the second functional, once it is predicted to gain under 4 meV more in the first or 8 meV in the second, and that gain is counted. One that runs out of steps may have up to 50 meV left. The size correction (after Kumagai and Oba) uses a static permittivity of 8.6.", "VASP then ran DD-RSH-CAM on four of the defect's structures and on the perfect cell, with the atoms held. Those are the states that were stable in r²SCAN or might become so, and the hybrid hasn't tested any other charge. The valence-band top is the perfect cell's highest level, moved by r²SCAN's step from its k-point to the true top, and the gap of 9.2 eV is DD-RSH-CAM's by our DFT code. DD-RSH-CAM's share of exact exchange falls from 100% at short range to 33% at long range, which is the inverse of the crystal's electronic permittivity, and is half way between at 0.3 Å.", "This Li has no valence electron left to give once the defect's charge is −1, so at +1 the further holes are on the host's atoms. Only the nearest neighbours are listed, so longer bonds may be left out.", "The remaining notes are on the crystal's structure and ground state.", "The gap in r²SCAN is typically 20 to 30% too narrow, by our tests."], "caution": "Some of these results are doubtful; see the notes after them.", "values": {"host_band_gap_eV": 9.18, "stable_charges": [1, 0, -1], "further_charges_may_be_stable": true, "transition_levels": [{"charges": "+1/0", "above_valence_band_eV": 0.92, "below_conduction_band_eV": 8.26}, {"charges": "0/-1", "above_valence_band_eV": 2.55, "below_conduction_band_eV": 6.63}]}, "structure": {"cell": {"a": 11.846}, "sites": [["Ca", "24c", 0.125, 0, 0.25], ["Al", "16a", 0, 0, 0], ["Si", "24d", 0.375, 0, 0.25], ["O", "96h", 0.0383, 0.0451, 0.6512]], "relaxed_in": "r²SCAN", "starting_structure": "a measured one from the Crystallography Open Database"}, "ground_state": {"method": "r²SCAN", "program": "our DFT code", "energy_above_hull_meV_per_atom": 0, "magnetic_order": "none"}, "notes_on_the_results": {"notes": ["As the Fermi level rises through the gap, the defect's charge goes from +1 to 0, then −1. (+1/0) lies 0.92 eV above the valence-band top and 8.26 eV below the conduction-band bottom. (0/−1) lies 2.55 eV above the valence-band top and 6.63 eV below the conduction-band bottom.", "Counting from the valence-band top, the study from r²SCAN's energies, in HSE06's gap of 7.1 eV, has (0/−1) at 1.76 eV. That puts (0/−1) 5.31 eV below HSE06's conduction-band bottom. That study's energy at a charge of 0 isn't plain r²SCAN's, whose self-interaction tends to spread a carrier. The trapped hole's energy is taken from its orbital, as calculated in the same structure without that carrier.", "At a charge of −1, it has 6 O at 2.18 to 2.41 Å, where Ca had 8 O at 2.32 to 2.49 Å (of which 2 O are now 2.91 Å away), and lies 0.4 Å off the site. At a charge of 0, with one unpaired electron and 79% of the atoms' spin on one O, it has 5 O at 2.03 to 2.27 Å, where Ca had 8 O at 2.32 to 2.49 Å (of which 3 O are now 2.72 to 3.00 Å away), and lies 0.5 Å off the site. At a charge of +1, it has 8 O at 2.04 to 2.62 Å, where Ca had 8 O at 2.32 to 2.49 Å, and lies 0.3 Å off the site.", "At a charge of +1, DD-RSH-CAM leaves a force of 1.6 eV/Å, net of any in the perfect cell, on an atom, so that state might gain up to some tenths of an eV by relaxing. With self-interaction taken out, the study in r²SCAN traps a hole 1.76 eV from the valence-band top, at a charge of 0. Methods can differ by half an eV or more on such a carrier, even on one structure.", "No starting structure put a second hole into the first one's distortion, so a state with two may lie lower than any here, which would deepen its level or add one.", "In the study in r²SCAN, the last hole at a charge of +1 is bound hardly more deeply, if at all, than one that traps itself in the perfect crystal, which gains 0.77 eV with its self-interaction avoided. So it may belong or pass to the host, and that charge may not be stable. In our tests on nine oxides of Zn, Cd or main-group metals, DD-RSH-CAM's gap was always wider than the measured one, by 0.7 eV on average. So this gap may be too wide, and levels may lie nearer one edge or both than is given."]}, "run_times": {"this_property": ["Our DFT code, r²SCAN DFPT permittivity and Born charges with their ground state (80 atoms, 3×3×3 k-mesh, further k-points of its own for the field's response): 54 s on 16 vCPUs (AMD EPYC).", "Our DFT code, RPA@r²SCAN dielectric matrix at one q-point with its ground state (80 atoms, 1 k-point, 3,468 empty bands, 100 eV screening cutoff): 5.2 min on 16 vCPUs (Intel Xeon).", "Our DFT code, DD-RSH-CAM single point (80 atoms, 2×2×2 k-mesh): 4.4 min on 16 vCPUs (AMD EPYC).", "Our DFT code, r²SCAN single point (80 atoms, 3×3×3 k-mesh): 8 s on 16 vCPUs (AMD EPYC).", "Our DFT code, HSE06 single point (80 atoms, 2×2×2 k-mesh): 2.9 min on 16 vCPUs (AMD EPYC).", "Our DFT code, r²SCAN single point with band energies (80 atoms, 3×3×3 k-mesh, bands at 4 k-points): 12 s on 16 vCPUs (AMD EPYC).", "Our DFT code, r²SCAN DFPT Γ-point phonons, permittivity and Born charges with their ground state (80 atoms, 3×3×3 k-mesh, further k-points of its own for the field's response): 9.0 min on 16 vCPUs (Intel Xeon).", "pydefect, finite-size charge corrections, 22 runs: 2 to 3 s each on 4 vCPUs, summing to 52 s.", "Its runs, timed or not, include those on the perfect crystal, and the semilocal search for the defect's structures."]}}